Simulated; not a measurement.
{"formula": "Ca3In2Si3O12", "space_group": "Ia-3d", "property": "self-trapping of a carrier as a small polaron", "of": {"carrier": "electron"}, "method": {"name": "r²SCAN supercell at one k-point, searched from several distortions in PBEsol, with the carrier's self-interaction avoided by taking its energy from an orbital of the distorted, neutral cell and its forces from a run with a twentieth of it, and corrected for the cell's size", "program": "VASP 6.6.1, with our DFT code for the permittivities, and pydefect 0.10.1 for the correction", "known_error": "In 34 cases in oxides and halides, of which only three were free holes, it agreed with measurement on whether a carrier traps itself."}, "notes": ["The supercell has 80 atoms, and its images lie 10.7 Å apart. In that cell, at one mean-value k-point, away from Γ, VASP relaxed one starting distortion with PBEsol, and then with r²SCAN the lowest that stayed localised. In r²SCAN, at that k-point, the undistorted cell's lowest empty orbital is 45% on O, 30% on In, 13% on Ca and 11% on Si, counting only what lies within spheres about the atoms, which would miss much of it if it is s-like. The electron's level is the energy of the lowest empty orbital of the distorted, neutral cell.", "A starting distortion around a single atom was calculated for In, and for no other element.", "The remaining notes are on the crystal's structure and ground state.", "The gap in r²SCAN is typically 20 to 30% too narrow, by our tests."], "structure": {"cell": {"a": 12.331}, "sites": [["Ca", "24c", 0.125, 0, 0.25], ["In", "16a", 0, 0, 0], ["Si", "24d", 0.375, 0, 0.25], ["O", "96h", 0.0404, 0.0528, 0.6611]], "relaxed_in": "r²SCAN", "starting_structure": "a calculated one from the Materials Project"}, "values": {"trapping_energy_eV": 0.0}, "ground_state": {"method": "r²SCAN", "program": "our DFT code", "energy_above_hull_meV_per_atom": 0, "magnetic_order": "none"}, "notes_on_the_results": {"notes": ["A localised electron is only metastable, and costs 0.10 eV more than a free one at the conduction-band bottom. So the trapping energy is given as 0, though that cost is within this method's error. Its level lies 1.18 eV below that edge, and the distortion costs 1.28 eV.", "44% of its orbital is on one In, with 37% in all on six O nearby. The In's 6 bonds to O, of 2.15 Å, lengthen by 0.13 Å.", "These energies already include pydefect's correction for the cell's small size, mostly for the ions' polarisation beyond it. It lowers the electron's energy by 0.41 eV and deepens its level by 0.81 eV, but those parts depend on the supercell, and only the totals belong to the crystal. The correction uses a high-frequency permittivity of 3.2, and a static permittivity of 9.6."]}, "run_times": {"this_property": ["Our DFT code, r²SCAN single point (80 atoms, 3×3×3 k-mesh): 11 s on 16 vCPUs (AMD EPYC).", "Our DFT code, r²SCAN DFPT Γ-point phonons, permittivity and Born charges with their ground state (80 atoms, 3×3×3 k-mesh, further k-points of its own for the field's response): 5.4 min on 16 vCPUs (AMD EPYC).", "pydefect, finite-size charge corrections, 2 runs: 2 to 3 s each on 4 vCPUs (AMD EPYC)."]}}